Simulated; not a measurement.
{"material": "amorphous Si₂N₂O", "defect": "H in place of O", "method": "These results are calculated by density functional theory, in the hybrid HSE06 unless a key names another functional. The film is modelled by 6 periodic cells, with no surface, which were chosen from 32 for a low energy, a wide gap and few dangling bonds. First the learned potential PET-MAD-S 1.6 quenched 1 from the melt at about 60 K/ps, with springs to keep hot anions from pairing; learned NEP potentials quenched 5 from the melt at about 4 K/ps and a chosen density, with springs against gas molecules, and the learned PET-MAD-S 1.6 annealed those. r²SCAN then aged each by keeping whichever of over 100 local disturbances lowered it, and r²SCAN+rVV10 relaxed it to zero stress. Plain r²SCAN then relaxed its atoms once more. Each site is a random O atom of a cell. The film only relaxes about the defect, and isn't melted or annealed with it, so an impurity that was there during growth may be bonded otherwise. Our plane-wave PAW DFT code relaxed each charge at fixed volume and spin, first in r²SCAN (500 eV) from distorted starts and from the neighbouring charges' structures, and then in HSE06 (450 eV) from the best of those, at the k-point (¼, ¼, ¼), with Γ too for the band edges. Spin–orbit coupling and zero-point motion are left out. Charged cells have Kumagai and Oba's correction, and vertical levels that of Gake et al., both in our own code, with the film's dielectric constants from perturbation theory in r²SCAN, at Γ in one to three of its cells.", "known_error": "In our tests, mostly on vacancies, H and main-group guests in oxides and nitrides, a site's thermodynamic level in HSE06 moved by 0.05 eV in VASP at the same structures (root mean square), by 0.2 in a cell four times as large, and by 0.2 with 60% more starts, which moved a mean of six sites by 0.1. Most hardly moved, and a few by 1 eV or more. Those starts moved HSE06's vertical levels by 0.4 eV, and formation energies in both HSE06 and r²SCAN by 0.2, apart from two sites in Si₃N₄. Where we compared them, HSE06's gaps of such cells lay from about 1.5 eV under measured ones (SiO₂ and AlN) to about 1 over (Nb₂O₅), so whether a level near an edge is in a real film's gap isn't settled.", "check_against_measurements": "We found no measured level of an identified defect in an amorphous nitride. In HSE06, eleven vertical levels in amorphous oxides were 0.9 eV from measured absorption, photoemission and detrapping energies (root mean square), which misses our bar of 0.6, though an absorption also has the attraction that these leave out. The error in a change was 1.2 eV, against 2.1 for predicting none. HSE06's thermodynamic levels in two silicate glasses failed against redox potentials in melts: under 80% of pairs were in order, and changes were worse than predicting none. A melt compensates each charge and these cells don't, and the errors follow the defect's charge, by about 1 eV for each unit.", "definitions": "A level is the Fermi level at which two relaxed charges are equal in energy, whatever barrier lies between them. A vertical level keeps the atoms of its first charge, and has no attraction between electron and hole. Each method's edges are its own highest filled and lowest empty levels of the same cell with nothing added. They can be tail states, and they and the film's own traps can lie on the miscoordinated atoms that a fast quench leaves. U is the level at which a charge gains an electron less that at which it loses one. It is given only at sites where every carrier is on or beside the defect, so its mean needn't be the difference of the mean levels. A carrier counts as spread if under about half of it lies in a sphere of 15 atoms' volume. So small a cell can't hold a shallow, hydrogen-like state. A state with no unpaired electron is spin-restricted. Each method has its own state of each charge, which is the lowest that it found, except that one with a spread carrier has to be 0.7 eV lower to count, and one with a carrier trapped elsewhere 0.5 eV. Charges that weren't tried can be lower, as the film itself can trap further carriers. A bond is any contact within 0.45 Å of the covalent radii's sum that no third atom bridges at over 80°. Formation energies have the Fermi level at the method's own valence edge, and exchange atoms with H₂ molecules and O₂ molecules. They leave out what the glass itself gained, where undoing the defect shows a gain. An atom's spin or share is that in its Voronoi cell.", "charges_tried": ["+1", "0", "−1"], "site": "3 of 6", "place_angstrom": [3.84, 0.51, 9.84], "bonds_of_the_O_that_was_there_in_r2scan": "Si at 1.62, Si at 1.63 Å", "the_host_cells_atoms_by_number_of_bonds_in_r2scan": {"N": {"2": 1, "3": 42, "4": 1}, "O": {"2": 22}, "Si": {"4": 44}}, "structure_before_relaxing_made_from_the_r2scan_host": {"lattice_angstrom": [[10.882, 0.043, 0.028], [0.043, 10.531, -0.112], [0.028, -0.112, 10.928]], "positions_angstrom": {"N1": [3.54, 1.75, 7.59], "N2": [4.37, 1.35, 4.31], "N3": [6.91, 5.54, 5.62], "N4": [8.77, 7.48, 9.7], "N5": [7.25, 0.51, 3.97], "N6": [9.35, 7.92, 1.51], "N7": [2.83, 6.59, 3.69], "N8": [6.58, 8.0, 3.61], "N9": [4.87, 3.47, 5.88], "N10": [1.33, 0.74, 10.61], "N11": [2.66, 8.43, 6.0], "N12": [3.5, 10.51, 1.54], "N13": [9.22, 5.3, 0.28], "N14": [0.47, 10.29, 5.78], "N15": [8.69, 10.05, 10.65], "N16": [6.85, 6.48, 1.31], "N17": [10.92, 7.11, 3.71], "N18": [3.89, 5.09, 1.37], "N19": [2.04, 6.16, 10.32], "N20": [1.95, 9.88, 8.11], "N21": [6.34, 1.31, 6.62], "N22": [5.47, 5.63, 9.98], "N23": [1.88, 7.98, 1.6], "N24": [10.77, 5.55, 8.6], "N25": [2.93, 4.0, 3.85], "N26": [4.69, 7.68, 1.34], "N27": [8.09, 1.67, 8.77], "N28": [4.8, 7.43, 5.56], "N29": [6.72, 2.89, 4.08], "N30": [7.58, 9.65, 8.17], "N31": [2.05, 2.85, 5.73], "N32": [10.25, -0.04, 8.55], "N33": [5.35, 5.42, 3.75], "N34": [8.02, 5.11, 8.52], "N35": [9.54, 5.86, 6.01], "N36": [0.86, 2.49, 1.92], "N37": [0.3, 8.65, 10.29], "N38": [3.69, 9.12, 3.49], "N39": [1.55, 3.73, 10.6], "N40": [7.3, 3.44, 10.73], "N41": [10.88, 4.27, 4.09], "N42": [4.73, 9.72, 7.41], "N43": [5.84, 3.13, 8.7], "N44": [8.96, 3.05, 2.29], "O45": [6.29, 0.71, 10.39], "O46": [0.34, 7.77, 7.07], "O47": [1.95, 0.72, 3.89], "O48": [6.03, 8.27, 9.91], "O49": [2.86, 8.91, 10.51], "O50": [10.34, 1.63, 4.09], "O51": [3.95, 7.26, 8.25], "O52": [1.28, 5.48, 6.0], "O53": [9.19, 1.22, 6.46], "O54": [0.64, 2.01, 7.7], "O55": [7.22, 1.41, 1.57], "O56": [8.78, 5.78, 3.1], "O57": [8.95, 8.87, 4.18], "O58": [8.04, 3.49, 6.53], "O59": [10.03, 2.57, 10.71], "O60": [1.28, 5.42, 1.89], "O61": [6.84, 9.31, 5.75], "O62": [6.55, 7.17, 7.9], "O63": [6.74, 9.43, 1.44], "O64": [0.08, 9.72, 2.98], "O65": [2.2, 4.15, 8.12], "Si66": [9.97, 5.73, 4.25], "Si67": [1.35, 4.88, 9.32], "Si68": [1.69, 7.78, 10.83], "Si69": [1.44, 6.79, 2.74], "Si70": [4.1, 8.18, 6.9], "Si71": [7.39, 8.16, 8.93], "Si72": [6.05, 1.45, 4.75], "Si73": [6.26, 7.97, 1.94], "Si74": [8.14, 5.13, 6.73], "Si75": [8.88, 3.58, 0.58], "Si76": [2.27, 5.05, 0.65], "Si77": [10.57, 2.9, 3.01], "Si78": [2.83, 0.15, 0.1], "Si79": [5.19, 6.1, 0.76], "Si80": [2.08, 2.7, 7.38], "Si81": [3.43, 8.73, 1.81], "Si82": [6.05, 4.27, 4.82], "Si83": [6.04, 6.73, 4.68], "Si84": [7.97, 2.02, 7.12], "Si85": [0.76, 10.09, 9.39], "Si86": [3.78, 5.25, 3.12], "Si87": [1.28, 9.05, 6.69], "Si88": [0.08, 6.16, 6.92], "Si89": [3.43, 7.88, 4.6], "Si90": [3.47, 0.17, 8.29], "Si91": [5.33, 7.04, 9.05], "Si92": [7.73, 2.02, 2.98], "Si93": [10.62, 0.82, 7.11], "Si94": [6.78, 2.12, 9.77], "Si95": [1.5, 4.24, 4.89], "Si96": [6.36, 10.09, 7.05], "Si97": [6.67, 4.49, 9.46], "Si98": [7.17, 0.12, 0.64], "Si99": [3.39, 0.25, 3.37], "Si100": [0.43, 0.3, 4.22], "Si101": [3.54, 2.79, 4.89], "Si102": [10.03, 8.44, 3.06], "Si103": [8.55, 6.32, 1.54], "Si104": [0.7, 2.42, 0.31], "Si105": [5.05, 2.54, 7.3], "Si106": [9.27, 5.8, 9.52], "Si107": [8.68, 0.1, 9.11], "Si108": [9.56, 8.53, 10.86], "Si109": [7.42, 9.37, 4.25], "H110": [3.84, 0.51, 9.84]}}, "gap_in_hse06_ev": 4.23, "gap_in_r2scan_ev": 3.28, "levels": [{"charges": "+1/0", "above_valence_edge_in_hse06_ev": 2.28, "below_conduction_edge_in_hse06_ev": 1.95, "above_valence_edge_in_r2scan_ev": 1.6, "notes_on_hse06": ["Here a carrier lies mainly on the film's atoms beyond the defect's first neighbours at charge 0, in a trap that the film has anyway or that the defect made."]}, {"charges": "0/−1", "above_valence_edge_in_hse06_ev": 2.63, "below_conduction_edge_in_hse06_ev": 1.6, "above_valence_edge_in_r2scan_ev": 1.95, "notes_on_hse06": ["Here a carrier lies mainly on the film's atoms beyond the defect's first neighbours at charge 0, in a trap that the film has anyway or that the defect made."]}], "vertical_levels": [{"from_charge": "−1", "to_charge": "0", "above_valence_edge_in_hse06_ev": 0.63, "below_conduction_edge_in_hse06_ev": 3.61}], "states_in_hse06": [{"charge": "+1", "unpaired_electrons": 0, "lowest_of_the_charges_tried_at_fermi_levels": "below 2.28 eV", "formation_energy_in_hse06_ev": 3.4, "formation_energy_in_r2scan_ev": 4.18, "correction_included_in_hse06_ev": 0.17, "bonds_of_the_added_H": "Si at 1.45 Å", "unpaired_electrons_tried_in_either_method": [0], "starts": {"HSE06": 1, "r²SCAN": 8}, "largest_force_ev_per_angstrom": 0.039, "relaxed_positions_of_atoms_that_moved_over_0.15_angstrom": {"N10": [1.21, 0.86, 10.62], "N12": [3.19, 10.71, 1.67], "N36": [0.83, 2.24, 1.8], "O47": [1.94, 0.71, 4.04], "O49": [3.0, 8.78, 10.73], "O59": [9.89, 2.67, 10.67], "Si78": [1.78, 0.93, 1.27], "Si81": [3.32, 8.81, 1.54], "Si99": [3.38, 0.19, 3.51], "Si104": [0.54, 2.56, 0.08], "H110": [3.84, 0.25, 9.79]}}, {"charge": "0", "unpaired_electrons": 1, "carriers": "some trapped elsewhere in the film", "lowest_of_the_charges_tried_at_fermi_levels": "above 2.28 eV and below 2.63 eV", "formation_energy_in_hse06_ev": 5.68, "formation_energy_in_r2scan_ev": 5.78, "bonds_of_the_added_H": "Si at 1.45 Å", "atoms_with_most_spin": [{"atom": "Si78", "spin": 0.58, "from_the_added_atom_angstrom": 3.4, "bonds": "N at 1.74, N at 1.77, N at 1.80 Å"}, {"atom": "N12", "spin": 0.1, "from_the_added_atom_angstrom": 2.9, "bonds": "Si at 1.73, Si at 1.74, Si at 1.86 Å"}], "other_minima": [{"uncorrected_energy_over_this_in_hse06_ev": 0.57, "unpaired_electrons": 1, "carriers": "on or beside the defect"}], "unpaired_electrons_tried_in_either_method": [1], "starts": {"HSE06": 3, "r²SCAN": 17}, "largest_force_ev_per_angstrom": 0.016, "relaxed_positions_of_atoms_that_moved_over_0.15_angstrom": {"N10": [1.24, 0.88, 10.55], "N12": [3.22, 10.72, 1.62], "N36": [0.83, 2.25, 1.78], "O47": [1.95, 0.69, 4.05], "O49": [2.99, 8.78, 10.7], "O59": [9.95, 2.71, 10.65], "O64": [0.14, 9.6, 3.15], "Si78": [1.55, 0.65, 1.33], "Si81": [3.32, 8.87, 1.52], "Si104": [0.61, 2.54, 0.09], "H110": [3.85, 0.24, 9.8]}}, {"charge": "−1", "unpaired_electrons": 0, "carriers": "on or beside the defect", "lowest_of_the_charges_tried_at_fermi_levels": "above 2.63 eV", "formation_energy_in_hse06_ev": 8.31, "formation_energy_in_r2scan_ev": 7.72, "correction_included_in_hse06_ev": 0.3, "bonds_of_the_added_H": "Si at 1.48 Å", "unpaired_electrons_tried_in_either_method": [0, 2], "starts": {"HSE06": 1, "r²SCAN": 21}, "largest_force_ev_per_angstrom": 0.02, "relaxed_positions_of_atoms_that_moved_over_0.15_angstrom": {"N10": [1.42, 0.92, 10.53], "O49": [3.04, 8.71, 10.65], "Si78": [3.01, 1.34, 0.48], "Si81": [3.35, 8.85, 1.49], "Si85": [0.87, 10.16, 9.48], "H110": [3.87, 0.24, 9.78]}}]}